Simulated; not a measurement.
{"property": "capture of carriers at a defect's level", "host": "β-Si₃N₄", "formula": "Si3N4", "space_group": "P6_3/m", "defect": "a vacancy of N", "symbol": "v_N", "level": "(+2/+1)", "lies_on": "site 1 of N's 2 kinds (3 Si at a mean 1.73 Å in the crystal)", "series": ["Capture at the levels of v_N in β-Si₃N₄", "Capture at the (+2/+1) level of v_N in β-Si₃N₄, alone and with a neighbouring defect", "Capture at the (+2/+1) level of defects on a site of N in β-Si₃N₄", "Capture at the (+2/+1) level of a vacancy on an anion's site, in several hosts"], "method": "Every value is calculated by DFT, and not measured, in our plane-wave PAW DFT code. Each is under its method's name: the screened hybrid HSE06; DD-r²SCAN, which is r²SCAN with a share of 1/ε∞ = 0.248 of unscreened exact exchange; the middle-range hybrid HISS; or plain r²SCAN, whose gap is too narrow. The cell has 168 sites, on r²SCAN's lattice, with one mean-value k-point and smooth cutoffs centred on 480 eV (HSE06 and HISS) and 510 eV (DD-r²SCAN and r²SCAN). Each charge's start came from a search of many sites, shapes and spins in r²SCAN and HSE06, on an earlier build. HSE06 relaxed those starts. To find two states that a downhill path joins, one charge's structure is then given the other charge and relaxed. Each method relaxed both states at those spins, and followed each along the line through the minima, with closed shells kept unpolarised. Lower electronic states were searched for at both minima's structures, and not at the other points. The points take a looser SCF tolerance than the default, which moved a test's energy by under 0.2 meV. Where the carrier leaves its orbital on the defect, the difference of the two curves is extended as a straight line. Levels have Kumagai and Oba's correction (Phys. Rev. B 89, 195205), and count from that method's own band edges. The ions beyond the cell are added, as a second vibration that a point charge displaces, to the relaxation energies, Huang–Rhys factors, light, barriers and cross-sections. Cross-sections follow Alkauskas, Yan and Van de Walle (Phys. Rev. B 90, 075202), on each method's anharmonic curves. All take HSE06's electron–phonon coupling with the bands within 26 meV of the edge, uncorrected for the cell's charge, and a point charge's Sommerfeld factor at HSE06's harmonic mean mass. That analysis is by our own code. There is no spin–orbit coupling, dispersion term, vibrational entropy or narrowing of the gap by vibrations.", "lab_check": {"result": "This kind missed most of the marks that were set before it was compared with measurements. Only its levels passed. The figures are HSE06's, mostly for Si, Ge and GaN, and no gate oxide or silicon nitride was checked.", "levels": "Passed in HSE06 and DD-r²SCAN, and missed in the other two. 55 of 57 were found, and missed by 0.13 eV on average (10% of the gap), and by up to 0.67. DD-r²SCAN's missed by 0.13, HISS's by 0.18 and r²SCAN's by 0.28. Differences within a host missed by 0.14 eV, which is 90% of their mean size, though those over 0.2 eV had the right sign in 93% of pairs. The only three in oxides (Ga₂O₃ and ZnO) were all about 0.4 eV too shallow (34 to 71% of their depth). HSE06's gaps of GaN and AlN are 8% too narrow, and the other hybrids' 5 to 16% too wide. Oxides' gaps may be further off.", "relaxation_energies": "Missed. 20 were too large by 0.17 eV on average (53% of the measured mean), as an offset and not a factor, and the other hybrids' were larger still. In GaN about 0.07 eV of that comes from how the measured ones are defined. Changes within a host were good to 28%, and those over 0.1 eV had the right sign in 96% of pairs. Ten phonon energies were 37% too low, largely as they leave out the ions beyond the cell.", "light": "Missed. All 16 energies were too low, by 0.45 eV on average (17%; DD-r²SCAN's missed by 12% and HISS's by 11%) and by up to 1.3 in ZnO, though changes over 0.2 eV within a host all had the right sign. Ten widths in GaN were within 11% on average, but their order was unreliable.", "cross_sections": "Missed badly. 30 of 44 got a value. The 16 that release under three times their relaxation energy were off by a median factor of 10, and by up to 10⁵. The other 14 were off by a median factor of about 6,000, and by up to 10¹⁰ or more, nearly all too low, as were all 7 at attractive centres.", "barriers": "Missed. The cross-sections' own had a value for only 11, which missed by 0.02 eV on average, or as much as their size. Of the 16 classical barriers on the curves, 8 were under 0.1 eV, and the rest were 0.12 to 2.3 eV. So a high barrier or a small cross-section here doesn't show that the real capture is slow."}, "known_error": "A random sample, of 69 levels of 25 defects, was repeated in HSE06 in a cell about twice as large, at one k-point. In gaps over 2 eV the levels moved by 0.3% of the gap on average, the relaxation energies by 1.5% of their mean and the barriers by 5% of theirs. In narrower gaps those were 1.3%, 7% and 27%, the last mostly in a few cases. Cross-sections typically moved under twofold, but at worst by over 10⁵ (in Ge). By the later, fuller set of those repeats, about one in nine distances between the minima, and one in seven Huang–Rhys factors, moved by 10% or more. Searching 26 crossings in all coordinates changed their barriers by about 20% of their mean, and lowered 5 by over 0.1 eV. In a small cell, VASP's HSE06 repeated 172 sums of the two relaxation energies to 0.3% of their mean in the wider gaps, and to 0.5% in the narrower. In one more it ended in another electronic state, and was 55% higher. A barrier that rests on an extended curve is rough. Searching 61 defects again, with three times the random moves, found a lower state at 7 of their 183 stable charges (4%).", "definitions": "Q is the mass-weighted distance along the straight line from the higher charge's minimum (x = 0) to the lower's (x = 1). A charge's relaxation energy is its energy at the other's structure above its own minimum. Its phonon energy is from the cell's curvature along Q about that minimum, and its Huang–Rhys factor counts the phonons in its relaxation. A barrier on the curves is the least classical energy at which the two states meet, with the carrier at its band's edge. Tunnelling or a crossing off the line can make a real activation energy far lower, and a repulsive centre's field adds to it. Marcus's is (released − λ)²/4λ, for the mean relaxation energy λ, where the two are within twofold. A capture is inverted if it releases more than the final charge's relaxation energy. Light's energies are vertical ones, between the level and that band's edge. They're given where they lie in the gap and both charges keep the carrier on the defect, and don't show that it glows. A width is at half height, for a Gaussian. It takes one vibration along the line for all those in the cell, and so is narrower than they would give wherever soft and stiff ones both take part. A cross-section is for direct capture by many phonons alone, into one final structure, and is the coefficient over √(3kT/m), with the density-of-states mass. It leaves out capture through excited or hydrogen-like states, other vibrations, Auger capture and light, so a real one can be far larger. The carrier is taken to be in its band, though many oxides trap holes by themselves. A host's atom between the sites, with an empty site beside it, has sometimes just swung aside by about 1 Å, with its bonds whole. A small v is a vacancy.", "notes_with_values_in_HSE06_unless_they_name_another_method": ["Some of these results are doubtful; see the notes after them."], "band_gap_eV": {"HSE06": 5.77, "DD-r²SCAN": 6.95, "HISS": 6.62, "r²SCAN": 4.99}, "level_above_valence_band_eV": {"HSE06": 0.06, "DD-r²SCAN": 0.74, "HISS": 0.69, "r²SCAN": -0.49}, "distance_between_the_minima_u½Å": {"HSE06": 2.93, "DD-r²SCAN": 2.91, "HISS": 3.31, "r²SCAN": 2.82}, "longest_move_of_an_atom_Å": {"HSE06": 0.3, "DD-r²SCAN": 0.3, "HISS": 0.47, "r²SCAN": 0.28}, "part_of_each_relaxation_energy_from_ions_beyond_the_cell_eV": 0.21, "states": [{"charge": 2, "net_spin_μB": 1, "structure_in_HSE06": "A 3-fold site of N is empty.", "relaxation_is_a_rough_one_from_an_extended_curve_in": "HSE06, DD-r²SCAN and r²SCAN", "relaxation_energy_eV": {"HSE06": 1.26, "DD-r²SCAN": 1.45, "HISS": 1.52, "r²SCAN": 1.18}, "phonon_energy_meV": {"HSE06": 32, "DD-r²SCAN": 34, "HISS": 30, "r²SCAN": 32}, "Huang_Rhys_factor": {"HSE06": 34.0, "DD-r²SCAN": 38.0, "HISS": 45.0, "r²SCAN": 32.0}}, {"charge": 1, "net_spin_μB": 0, "structure_in_HSE06": "A 3-fold site of N is empty.", "relaxation_energy_eV": {"HSE06": 1.63, "DD-r²SCAN": 1.67, "HISS": 1.79, "r²SCAN": 1.52}, "phonon_energy_meV": {"HSE06": 41, "DD-r²SCAN": 42, "HISS": 40, "r²SCAN": 41}, "Huang_Rhys_factor": {"HSE06": 36.0, "DD-r²SCAN": 37.0, "HISS": 41.0, "r²SCAN": 34.0}}], "electron_capture": {"reaction": "v_N(+2) + e⁻ → v_N(+1)", "centre": "attractive", "energy_released_eV": {"HSE06": 5.71, "DD-r²SCAN": 6.21, "HISS": 5.94, "r²SCAN": 5.48}, "barrier_rests_on_an_extended_curve_in": "HSE06, DD-r²SCAN, HISS and r²SCAN", "barrier_on_the_curves_eV": {"HSE06": "over 1.3", "DD-r²SCAN": "over 2.5", "HISS": "over 1.4", "r²SCAN": "over 1.3"}, "Marcus's_barrier_eV": {"HSE06": "over 2.5", "DD-r²SCAN": "over 2.5", "HISS": "over 2.5", "r²SCAN": "over 2.5"}, "emitted_light_eV": {"HSE06": 4.08, "DD-r²SCAN": 4.53, "HISS": 4.14, "r²SCAN": 3.96}, "its_width_at_0_K_eV": {"HSE06": 0.65, "DD-r²SCAN": 0.66, "HISS": 0.64, "r²SCAN": 0.64}, "doubts_on_the_cross_section": "An attractive centre often captures much faster through its hydrogen-like states.", "direct_multiphonon_cross_section_at_300_K_cm²": {"DD-r²SCAN": "under 1e-24"}, "in_HSE06": {"coupling_eV_per_u½Å": 0.021, "coupling_taken_at": "v_N(+2)", "Sommerfeld_factor_at_300_K": 29.0}}, "hole_capture": {"reaction": "v_N(+1) + h⁺ → v_N(+2)", "centre": "repulsive", "energy_released_eV": {"HSE06": 0.06, "DD-r²SCAN": 0.74, "HISS": 0.69, "r²SCAN": -0.49}, "barrier_rests_on_an_extended_curve_in": "DD-r²SCAN", "Marcus's_barrier_eV": {"HSE06": 0.33, "DD-r²SCAN": 0.11, "HISS": 0.14, "r²SCAN": 0.63}, "absorbed_light_that_frees_the_carrier_eV": {"HSE06": 1.69, "DD-r²SCAN": 2.42, "HISS": 2.48, "r²SCAN": 1.03}, "direct_multiphonon_cross_section_at_300_K_cm²": {"HSE06": "under 1e-24", "DD-r²SCAN": 4.4e-21, "HISS": 1.2e-21, "r²SCAN": "under 1e-24"}, "in_HSE06": {"coupling_eV_per_u½Å": 0.0068, "coupling_taken_at": "v_N(+2)", "Sommerfeld_factor_at_300_K": 0.00019}}, "agreement_between_methods": {"the_level_lies": {"in the gap's lower half": "HSE06, DD-r²SCAN and HISS", "outside the gap": "r²SCAN"}, "the_electron's_capture_is": {"inverted": "HSE06, DD-r²SCAN, HISS and r²SCAN"}, "the_hole's_capture_is": {"not inverted": "HSE06, DD-r²SCAN, HISS and r²SCAN"}, "range_of_λ_among_the_hybrids_as_percent_of_its_mean": 13}, "atoms_in_HSE06": {"orbital_that_takes_the_carrier": "By Löwdin's projections at x = 0.5 and one k-point, which can make like atoms differ, it has 17% on Si1 (mostly p), 17% on Si2 (mostly p), 17% on Si3 (mostly p), 6% on N3 (mostly p), 6% on N1 (mostly p) and 6% on N2 (mostly p), and 2% on the half of the atoms that is furthest from the defect.", "bonds_and_near_distances_that_change_most_Å_from_+2_to_+1": ["Si2–Si3 3.511 → 3.003", "Si3–Si1 3.504 → 3.002", "Si2–Si1 3.490 → 3.003", "Si3–N2 1.675 → 1.719", "Si2–N3 1.677 → 1.719", "Si1–N1 1.678 → 1.719", "Si3–N6 1.679 → 1.718", "Si3–N5 1.679 → 1.718", "Si2–N4 1.681 → 1.718"], "shortest_distances_between_a_vacancy's_neighbours_Å": ["Si–Si 3.49 → 3.00 (3.00 in the perfect crystal)", "Si–Si 3.50 → 3.00 (3.00 in the perfect crystal)", "Si–Si 3.51 → 3.00 (3.00 in the perfect crystal)"], "columns": "atom | place at x = 0, in Å from the defect's middle | move to x = 1, in Å | moments at x = 0 and 1, in μB | Bader charges likewise", "nearest_atoms": ["Si1 | 1.85 0.80 0.00 | -0.25 -0.13 0.00 | 0.19 0.00 | 2.83 2.60", "Si2 | -0.23 -2.01 0.00 | 0.01 0.29 0.00 | 0.19 0.00 | 2.84 2.60", "Si3 | -1.63 1.21 0.00 | 0.25 -0.16 0.00 | 0.18 0.00 | 2.86 2.59", "N1 | 1.40 2.42 0.00 | -0.02 -0.04 0.00 | 0.04 0.00 | -2.38 -2.37", "N2 | -2.80 0.01 0.00 | 0.05 0.00 0.00 | 0.04 0.00 | -2.38 -2.37", "N3 | 1.39 -2.43 0.00 | -0.03 0.04 0.00 | 0.04 0.00 | -2.38 -2.37", "N4 | -1.03 -2.24 -1.46 | 0.01 0.07 0.01 | 0.02 0.00 | -2.38 -2.38", "N5 | -1.43 2.01 1.46 | 0.06 -0.04 -0.01 | 0.02 0.00 | -2.38 -2.38", "N6 | -1.43 2.01 -1.46 | 0.06 -0.04 0.01 | 0.02 0.00 | -2.38 -2.38"]}, "curves_in_HSE06": {"columns": "x | Q in u½Å | the cell's energy in eV above its own minimum, of v_N(+2) | of v_N(+1). Brackets mark a point that the curve leaves out, as one charge's electrons are changing their state there or before it, and a dash one that wasn't obtained.", "points": ["-1.68 | -4.90 | (2.495) | (6.734)", "-1.20 | -3.51 | 1.383 | 5.454", "-0.77 | -2.24 | 0.586 | 3.843", "-0.36 | -1.05 | 0.134 | 2.459", "0.00 | 0.00 | 0.000 | 1.424", "0.25 | 0.73 | 0.068 | 0.840", "0.50 | 1.46 | 0.271 | 0.392", "0.75 | 2.19 | 0.596 | 0.103", "1.00 | 2.93 | (0.683) | 0.000", "1.29 | 3.79 | (0.827) | 0.160", "1.56 | 4.58 | (1.275) | 0.622", "1.83 | 5.35 | (2.065) | 1.425", "2.09 | 6.12 | (3.261) | 2.633"]}, "host_crystal": {"primitive_cell_Å": ["0.0000 0.0000 -2.9061", "3.8027 -6.5865 0.0000", "-7.6055 0.0000 0.0000"], "supercell_matrix": [[0, 2, 1], [0, 1, -1], [-4, -1, 0]], "nearest_image_Å": 13.2, "means_over_directions_in_r²SCAN": {"optical_permittivity": 4.02, "static_permittivity": 7.75, "mean_longitudinal_optical_phonon_meV": 130}, "masses_of_one_band_and_valley_in_HSE06": {"electron": {"density_of_states": 0.71, "harmonic_mean": 0.47}, "hole": {"density_of_states": 1.0, "harmonic_mean": 0.96}}}, "notes_on_the_results": {"notes_with_values_in_HSE06_unless_they_name_another_method": ["v_N(+2) is never the lowest charge (a negative U), by at least 0.51 eV: +3 and +1 are equal at 0.56 eV from the valence band's edge.", "In r²SCAN the level lies outside the gap, so one of the two charges would give up its carrier to a band."]}, "run_times": ["HSE06 relaxation and search for lower electronic states in our DFT code, 3 runs (167 atoms): 15 to 24 s each on one H200.", "HSE06 in our DFT code: both charges' relaxations, the points of both curves, and the searches for lower electronic states (167 atoms): 116 s on one H200.", "HSE06 relaxation of the perfect supercell, and band edges in the primitive cell, in our DFT code (168 atoms): 27 s on one H200.", "HSE06 electron–phonon couplings with the band edges in our DFT code (167 atoms): 56 s on one H200.", "DD-r²SCAN in our DFT code: both charges' relaxations, the points of both curves, and the searches for lower electronic states (167 atoms): 165 s on one H200.", "DD-r²SCAN relaxation of the perfect supercell, and band edges in the primitive cell, in our DFT code (168 atoms): 17 s on one H200.", "HISS in our DFT code: both charges' relaxations, the points of both curves, and the searches for lower electronic states (167 atoms): 160 s on one H200.", "HISS relaxation of the perfect supercell, and band edges in the primitive cell, in our DFT code (168 atoms): 37 s on one H200.", "r²SCAN in our DFT code: both charges' relaxations, the points of both curves, and the searches for lower electronic states (167 atoms): 280 s on 32 vCPUs (AMD EPYC).", "r²SCAN relaxation of the perfect supercell, and band edges in the primitive cell, in our DFT code (168 atoms): 12 s on 32 vCPUs (AMD EPYC)."]}